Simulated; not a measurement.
{"formula": "Sr2Ni2Ge", "space_group": "R-3m", "property": "electric field gradients and quadrupole couplings", "method": {"name": "r²SCAN+rVV10", "program": "our DFT code", "known_error": "In our tests on 74 crystals, 83 quadrupole couplings of various elements lay typically 10% from the measured ones, and within 25% four times in five, though small ones can be far off."}, "notes": ["The gradients are for atoms at rest. Vzz is the tensor's principal value of largest size. A coupling is the size of eQVzz/h, for the isotope's tabulated quadrupole moment Q (Stone, IAEA, INDC(NDS)-0833, 2021).", "The gradient at Ni is less sure than the known error says. In our repeats of gradients over 0.3 × 10²¹ V/m² that passed our other checks, our DFT code's and VASP's sizes differed by over a quarter at 17 of 48 sites of Ni and 12 of 44 of Ir, against 4% of all others."], "caution": "Some of these results are doubtful; see the notes after them.", "structure": {"cell": {"a": 4.096, "c": 27.007}, "sites": [["Sr", "6c", 0, 0, 0.4257], ["Ni", "6c", 0, 0, 0.3184], ["Ge", "3a", 0, 0, 0]], "relaxed_in": "r²SCAN+rVV10", "starting_structure": "a calculated one from the Alexandria database"}, "values": {"sites": {"Sr": {"Vzz_1e21_V_per_m2": -4.43, "asymmetry": 0.0, "isotope": "87Sr", "quadrupole_coupling_size_MHz": 32.7, "highest_NQR_line_MHz": 5.44}, "Ni": {"Vzz_1e21_V_per_m2": 3.99, "asymmetry": 0.0, "isotope": "61Ni", "quadrupole_coupling_size_MHz": 15.6, "highest_NQR_line_MHz": 7.81}, "Ge": {"Vzz_1e21_V_per_m2": 12.3, "asymmetry": 0.0, "Vzz_axis": "along c", "isotope": "73Ge", "quadrupole_coupling_size_MHz": 58.1, "highest_NQR_line_MHz": 9.68}}}, "ground_state": {"method": "r²SCAN+rVV10", "program": "our DFT code", "energy_above_hull_meV_per_atom": 90, "magnetic_order": "none"}, "notes_on_the_results": {"notes": ["By Löwdin's projections, Ge's p orbital along the axis of Vzz holds 1.07 electrons, and the two across it 1.14 each on average. These counts move charge from anions to cations, so they compare only between sites with like neighbours, and to about 0.03 electron. In our tests an imbalance of under 0.2 electron followed the gradient poorly.", "At Sr and Ni, a coarser mesh of k-points may change the gradient by up to a quarter, or by 0.04 × 10²¹ V/m² where it is small."]}, "run_times": {"this_property": ["Our DFT code, r²SCAN+rVV10 single point with electric field gradients, 2 runs (5 atoms): 7 s (1,728 k-points) and 15 s (3,267 k-points) on 16 vCPUs.", "Our DFT code, r²SCAN+rVV10 single point (5 atoms, 722 k-points): 18 s on 4 vCPUs (AMD EPYC).", "Together these used 7.1 vCPU-minutes."]}}